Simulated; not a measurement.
{"formula": "HgZn3Te4", "space_group": "Pmn2_1", "property": "electronic permittivity and Born charges", "method": {"name": "HSE06 perturbation theory, with the ions held, on the structure from r²SCAN+rVV10", "program": "dft", "known_error": "In our tests of HSE06 on 19 crystals without moments, the electronic permittivity was typically 2% from the measured one, and at worst 35% too low."}, "notes": ["Those differ slightly, which adds to the error of any difference between the runs, and can by itself fail a check.", "The indices and the reflectance, at normal incidence, hold well below the gap and above the vibrations, and the polarisability is by Clausius and Mossotti's relation. A single permittivity is a mean over directions, and the single index and the reflectance follow from the mean electronic permittivity. The principal indices are listed lowest first, and the birefringence is their spread.", "Tensors have x along a and y in the plane of a and b, and a Born tensor is that of the atom at its site's listed position, with a row for each direction of the field. An element's sites are numbered in the structure's order.", "The structure's stability wasn't tested in HSE06.", "The values leave out spin–orbit coupling.", "The remaining notes are on the crystal's structure and ground state.", "Without spin–orbit coupling, a narrow gap in r²SCAN+rVV10 of a compound of Sb, Te, Hg or Tl can be too wide as well as too narrow.", "With spin–orbit coupling a gap in r²SCAN+rVV10 is usually too narrow, so it needn't be nearer the real one than the gap without."], "caution": "Some of these results are doubtful; see the notes after them.", "structure": {"cell": {"a": 8.719, "b": 7.549, "c": 7.193}, "sites": [["Hg", "2a", 0, 0.1658, 0], ["Zn", "2a", 0, 0.8273, 0.4953], ["Zn", "4b", 0.2496, 0.335, 0.4935], ["Te", "2a", 0, 0.1617, 0.3906], ["Te", "2a", 0, 0.8155, 0.8617], ["Te", "4b", 0.2388, 0.6594, 0.3604]], "relaxed_in": "r²SCAN+rVV10", "starting_structure": "a calculated one from the Alexandria database"}, "values": {"electronic_permittivity": 7.91, "refractive_index": 2.81, "principal_refractive_indices": [2.794, 2.811, 2.834], "birefringence": 0.04, "reflectance_below_the_gap": 0.226, "electronic_polarisability_Å3_per_formula_unit": 39.4, "electronic_permittivity_tensor": [[7.9, 0, 0], [0, 7.8, 0], [0, 0, 8.03]], "born_charges_e": [{"site": "Hg", "mean": 2.49, "tensor": [[2.48, 0, 0], [0, 2.41, 0.03], [0, 0, 2.59]]}, {"site": "Zn1", "mean": 1.99, "tensor": [[1.93, 0, 0], [0, 1.96, 0.18], [0, -0.13, 2.08]]}, {"site": "Zn2", "mean": 2.01, "tensor": [[1.97, 0.12, -0.16], [-0.13, 1.97, -0.08], [0.16, 0.07, 2.1]]}, {"site": "Te1", "mean": -2.08, "tensor": [[-2.03, 0, 0], [0, -2.1, -0.01], [0, 0.01, -2.1]]}, {"site": "Te2", "mean": -2.11, "tensor": [[-2.05, 0, 0], [0, -2.03, -0.04], [0, 0.01, -2.26]]}, {"site": "Te3", "mean": -2.16, "tensor": [[-2.13, -0.06, -0.02], [0.06, -2.09, -0.02], [0.03, 0.01, -2.26]]}]}, "ground_state": {"method": "r²SCAN+rVV10", "program": "dft", "energy_above_hull_meV_per_atom": 9, "magnetic_order": "none"}, "notes_on_the_results": {"notes": ["The field's k-mesh was a little too coarse. So HSE06's response is corrected by two thirds of the change that r²SCAN shows from that mesh to a converged one, since HSE06's electronic permittivity changed by about that share in our tests. Uncorrected, the mean electronic permittivity is 7.72.", "Where the gap without exact exchange is narrow or closed, as it is here, HSE06's electronic permittivity can be far off."]}, "run_times": {"this_property": ["HSE06 single point (16 atoms, 3×3×3 k-mesh): 43 s on 16 vCPUs (AMD EPYC).", "HSE06 DFPT permittivity and Born charges with their ground state (16 atoms, 3×3×3 k-mesh): 26 min on 32 vCPUs (AMD EPYC).", "r²SCAN DFPT permittivity and Born charges with their ground state (16 atoms, 3×3×3 k-mesh): 3.3 min on 16 vCPUs (AMD EPYC).", "r²SCAN DFPT permittivity and Born charges with their ground state (16 atoms, 48 k-points, 180-point k-mesh for the density and further k-points of its own for the field's response): 12 s on one H100 GPU.", "Together these used 15 vCPU-hours and 12 s of an H100."]}}